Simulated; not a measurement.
{"formula": "LiGaHfBr6", "space_group": "P-31c", "property": "orbital make-up of the electronic states", "method": {"name": "r²SCAN+rVV10, with Löwdin's projections of the states", "program": "our DFT code", "known_error": "In our tests on 61 crystals, our DFT code and VASP agreed within 0.05 eV on a centre and 1 point on a share nine times in ten, but another choice of orbitals often changes a share by 10 to 60% of itself, and typically moves a centre by 0.1 eV, or by 0.3 for an early metal's d and 0.7 for a metal's p."}, "notes": ["Our DFT code projects the states on free atoms' orbitals, made orthogonal by Löwdin's method, and our own script averages over energy, so counts and shares are approximate.", "A shell's centre is the mean energy of the middle 80% of its filled states, over all its element's atoms, and its marks are the means around their 10% and 90% points. Its count includes its share of the bonds, so a formally empty shell has one too.", "Energies are from the valence-band top, and states are counted down to −17 eV. A shell may have gaps between its marks, so its centre is a mean and needn't be a level. Weight in a distant band can pull a mark far out, and the centre too.", "The shares of the highest filled and the lowest empty state are means over any states that are degenerate with them. Those within 0.3 eV can differ, since a flatter band nearby can outweigh that state.", "The rest of the states lies in shells that aren't named, such as most elements' outer s, or in no orbital, as between the atoms. Most metals' empty p shells aren't projected on, so their neighbours' counts and shares take in part of that weight.", "These states are calculated without spin–orbit coupling, which would split Br 4p and Hf 5d.", "The remaining notes are on the crystal's structure and ground state.", "The gap of a halide in r²SCAN+rVV10 is typically 25 to 35% too narrow, by our tests."], "structure": {"cell": {"a": 6.851, "c": 13.054}, "sites": [["Li", "2c", "1/3", "2/3", 0.25], ["Ga", "2b", 0, 0, 0], ["Hf", "2d", "2/3", "1/3", 0.25], ["Br", "12i", 0.0102, 0.3696, 0.634]], "relaxed_in": "r²SCAN+rVV10", "starting_structure": "a calculated one from the Alexandria database"}, "values": {"filled_shells": {"Ga 4s": {"electrons_per_atom": 1.9, "centre_eV": -3.14, "lower_mark_eV": -5.4, "upper_mark_eV": -0.4}, "Ga 4p": {"electrons_per_atom": 0.9, "centre_eV": null, "lower_mark_eV": null, "upper_mark_eV": -2.0}, "Hf 5d": {"electrons_per_atom": 2.5, "centre_eV": null, "lower_mark_eV": null, "upper_mark_eV": -2.2}, "Br 4p": {"electrons_per_atom": 5.4, "centre_eV": -2.65, "lower_mark_eV": -4.2, "upper_mark_eV": -1.4}}, "shares_within_0.3_eV_of_the_valence_band_top_percent": {"Br 4p": 57, "Ga 4s": 38, "Hf 5d": 1, "the rest": 3}, "shares_within_0.3_eV_of_the_conduction_band_bottom_percent": {"Hf 5d": 72, "Ga 4p": 12, "Br 4p": 11, "the rest": 5}, "shares_of_the_highest_filled_state_percent": {"Br 4p": 59, "Ga 4s": 39, "the rest": 2}, "shares_of_the_lowest_empty_state_percent": {"Hf 5d": 73, "Ga 4p": 17, "Br 4p": 6, "the rest": 5}}, "ground_state": {"method": "r²SCAN+rVV10", "program": "our DFT code", "energy_above_hull_meV_per_atom": 42, "magnetic_order": "none"}, "notes_on_the_results": {"notes": ["Part of Ga 4p lies far down, among the s bands, which pull its lower mark down to −14.9 eV, and can pull its centre too, which comes out at −5.22 eV, so neither is given as a value.", "Part of Hf 5d lies far down, among the s bands, which pull its lower mark down to −12.7 eV, and can pull its centre too, which comes out at −4.16 eV, so neither is given as a value."]}, "run_times": {"this_property": ["Our DFT code, r²SCAN+rVV10 single point with density of states (18 atoms, 75 k-points, 500-point k-mesh for the density of states): 35 s on 16 vCPUs (Intel Xeon)."]}}